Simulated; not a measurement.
{"formula": "CuGa2O4", "space_group": "Imma", "property": "orbital make-up of the electronic states", "method": {"name": "r²SCAN, with Löwdin's projections of the states", "program": "our DFT code", "known_error": "In our tests on 61 crystals, our DFT code and VASP agreed within 0.05 eV on a centre and 1 point on a share nine times in ten, but another choice of orbitals often changes a share by 10 to 60% of itself, and typically moves a centre by 0.1 eV, or by 0.3 for an early metal's d and 0.7 for a metal's p."}, "notes": ["Our DFT code projects the states on free atoms' orbitals, made orthogonal by Löwdin's method, and our own script averages over energy, so counts and shares are approximate.", "A shell's centre is the mean energy of the middle 80% of its filled states, over all its element's atoms, and its marks are the means around their 10% and 90% points. Its count includes its share of the bonds, so a formally empty shell has one too.", "What a shell has below the lowest energy that is counted, as in the 2s bands of N, O and F, is left out, so its count can be short.", "Energies are from the valence-band top, and states are counted down to −12 eV, or −17 for Ga 4s. A shell may have gaps between its marks, so its centre is a mean and needn't be a level. Weight in a distant band can pull a mark far out, and the centre too.", "The shares of the highest filled and the lowest empty state are means over any states that are degenerate with them. Those within 0.3 eV can differ, since a flatter band nearby can outweigh that state.", "The rest of the states lies in shells that aren't named, such as most elements' outer s, or in no orbital, as between the atoms. Most metals' empty p shells aren't projected on, so their neighbours' counts and shares take in part of that weight.", "The remaining notes are on the crystal's structure and ground state.", "r²SCAN can choose the wrong magnetic order, or give one to a crystal that really has none."], "caution": "The crystal's structure or ground state is in some doubt; see the notes after the results.", "structure": {"cell": {"a": 5.673, "b": 5.782, "c": 8.718}, "sites": [["Cu", "4c", 0.25, 0.25, 0.25], ["Ga", "4a", 0, 0, 0], ["Ga", "4e", 0, 0.25, 0.6402], ["O", "8h", 0, 0.0148, 0.2329], ["O", "8i", 0.2354, 0.25, 0.9866]], "relaxed_in": "r²SCAN", "starting_structure": "a calculated one from the Materials Project"}, "values": {"filled_shells": {"Cu 3d": {"electrons_per_atom": 9.2, "centre_eV": -2.42, "lower_mark_eV": -5.2, "upper_mark_eV": -0.7}, "Ga 4s": {"electrons_per_atom": 0.5, "centre_eV": -7.29, "lower_mark_eV": -8.6, "upper_mark_eV": -4.6}, "Ga 4p": {"electrons_per_atom": 0.7, "centre_eV": -5.23, "lower_mark_eV": -7.2, "upper_mark_eV": -3.0}, "O 2p": {"electrons_per_atom": 5.0, "centre_eV": -4.21, "lower_mark_eV": -7.0, "upper_mark_eV": -1.8}}, "shares_within_0.3_eV_of_the_valence_band_top_percent": {"Cu 3d": 61, "O 2p": 35, "Ga 4p": 1, "the rest": 4}, "shares_within_0.3_eV_of_the_conduction_band_bottom_percent": {"Cu 3d": 63, "O 2p": 30, "Ga 4p": 1, "Ga 4s": 1, "the rest": 4}, "shares_of_the_highest_filled_state_percent": {"Cu 3d": 57, "O 2p": 40, "the rest": 3}, "shares_of_the_lowest_empty_state_percent": {"Cu 3d": 67, "O 2p": 24, "Ga 4p": 2, "Ga 4s": 1, "the rest": 6}}, "ground_state": {"method": "r²SCAN", "program": "our DFT code", "energy_above_hull_meV_per_atom": 35, "magnetic_order": "antiferromagnetic"}, "notes_on_the_results": {"notes": ["The remaining notes are on the crystal's structure and ground state.", "Learned potentials relaxed some other structures of this formula and put them higher, and DFT didn't calculate them, so one may still be lower.", "Without a U, the gap in r²SCAN of a compound with moments on an open d shell can be several times too narrow."]}, "run_times": {"this_property": ["Our DFT code, r²SCAN single point with density of states (28 atoms, 75 k-points, 700-point k-mesh for the density of states, spin-polarised): 3.4 min on 16 vCPUs (AMD EPYC)."]}}